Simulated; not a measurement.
{"formula": "Fe4RuIr5", "space_group": "P4/mmm", "property": "Mössbauer parameters", "of": {"nucleus": "99Ru"}, "method": {"name": "r²SCAN", "program": "dft", "known_error": "In our tests its isomer shifts missed 11 measured ones by 0.06 mm/s on average, of a range of 1.9."}, "notes": ["The parameters are for atoms at rest. Velocities are for the γ ray of 89.4 keV.", "The hyperfine field rests on the calculated magnetic order, leaves out its orbital and dipolar parts, which can be as large, and isn't given as a value. In our tests on two oxides, with parallel spins, it was 0.9 and 2.9 times the measured one.", "The isomer shift is against Ru metal, from the density at the nucleus by a straight line that is fitted to the measured shifts of 11 sites. Four of those are complex ions, which we calculated in salts of our own choice. We haven't compared this nucleus's calculated couplings with measured ones.", "Spin–orbit coupling is left out, which can move the gradients at and beside Ir. In our tests it moved some heavy elements' by next to nothing, and Bi's in Bi₂Se₃ by over half.", "The remaining notes are on the crystal's structure and ground state.", "r²SCAN puts the magnetic metals Cr, Fe and Co too low in energy beside many of their compounds, so one that has been made can seem unstable, most of all where that element is among its competing phases.", "r²SCAN can give a metal moments that are too large, or that the real one lacks, and can choose the wrong order."], "caution": "Some of these results are doubtful; see the notes after them.", "structure": {"cell": {"a": 2.746, "c": 17.741}, "sites": [["Fe", "2g", 0, 0, 0.206], ["Fe", "2g", 0, 0, 0.4018], ["Ru", "1a", 0, 0, 0], ["Ir", "1d", 0.5, 0.5, 0.5], ["Ir", "2h", 0.5, 0.5, 0.1047], ["Ir", "2h", 0.5, 0.5, 0.3025]], "relaxed_in": "r²SCAN", "starting_structure": "a calculated one from the Alexandria database"}, "values": {"sites": {"Ru": {"isomer_shift_mm_per_s": -0.14, "quadrupole_coupling_mm_per_s": null, "contact_hyperfine_field_T": null}}}, "ground_state": {"method": "r²SCAN", "program": "dft", "energy_above_hull_meV_per_atom": 27, "magnetic_order": "antiferromagnetic"}, "notes_on_the_results": {"notes": ["At Ru the quadrupole coupling comes out as 0.11 mm/s in size. That isn't given as a value, since a coarser mesh of k-points changes it by 0.03 mm/s.", "At Ru the calculation gives a contact hyperfine field of zero."]}, "run_times": {"this_property": ["r²SCAN single point with electric field gradients, 2 runs (20 atoms, spin-polarised): 13 s (324 k-points) and 64 s (768 k-points) on 16 vCPUs."]}}